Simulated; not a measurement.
{"formula": "GdAl", "space_group": "Pm-3m", "property": "magnetic ground state among collinear orders", "method": {"name": "r²SCAN", "program": "dft", "known_error": "On compounds whose moments are Gd's in our tests, it told rightly whether a magnet has a net moment or is an antiferromagnet in 74 of 88, and gave a net moment to 14 of the 68 antiferromagnets. Its competing phases and elements may have used any of our builds. Put on one zero, their energies agreed within 0.13 meV per atom in nine of ten, but about one magnetic run in fifty ended in another state."}, "notes": ["The moments are spins alone, and a site's is that within a sphere whose radius is about 0.4 of its atom's shortest bond.", "A real form can lie above another if it is made at high pressure or temperature. DFT can also misrank two forms, as r²SCAN puts rutile above anatase, and hcp Co above bcc.", "r²SCAN can choose the wrong magnetic order in a metal."], "caution": "Some of these results are doubtful; see the notes after them.", "structure": {"cell": {"a": 3.634}, "sites": [["Gd", "1a", 0, 0, 0], ["Al", "1b", 0.5, 0.5, 0.5]], "relaxed_in": "r²SCAN", "starting_structure": "a calculated one from the Materials Project"}, "values": {"magnetic_order": "antiferromagnetic", "kind_of_order_is_decided_in_this_method": true, "net_moment_μB_per_formula_unit": 0.0, "site_moments_μB": {"Gd": [7.28, -7.28]}, "list_of_orders": [{"order": "the ground state's order (spins opposed in 1/3 of the Gd–Gd pairs at 3.63 Å)", "energy_meV_per_magnetic_atom": -56}, {"order": "spins opposed in all of the Gd–Gd pairs at 3.63 Å", "energy_meV_per_magnetic_atom": -0.2}, {"order": "parallel spins", "energy_meV_per_magnetic_atom": 0}, {"order": "spins opposed in 2/3 of the Gd–Gd pairs at 3.63 Å", "energy_meV_per_magnetic_atom": 0.0}]}, "ground_state": {"method": "r²SCAN", "program": "dft", "energy_above_hull_meV_per_atom": 71}, "notes_on_the_results": {"notes": ["By their coarse meshes of k-points, the list's energies can be several meV off.", "Another structure of this formula, in space group Cmcm, lies 49 meV per atom below the crystal.", "Spins are opposed in 1/3 of the Gd–Gd pairs at 3.63 Å and in 2/3 at 5.14 Å. The spins form alternating (100) layers, 3.6 Å apart.", "This is the lowest state found from four collinear starts. The list's distances and energies, per Gd, are from rougher runs with fewer k-points, on the structure relaxed from parallel spins. With the two compared states relaxed and with the full k-points, this state lies 57 meV per Gd below parallel spins.", "In its magnetic order, a distortion strains the crystal by up to 1.6%, which is averaged out in the structure that is given."]}}